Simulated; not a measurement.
{"material": "amorphous Sb₃₇Te₆₃", "nominal_atomic_percent": {"Sb": 37.0, "Te": 63.0}, "how_its_cells_were_made": "A learned potential (a NEP) cooled 6 melts of about 100 atoms (starting temperature 1200 K) at 2.1 K/ps, under 0.3 GPa, and another, PET-MAD, annealed them. VASP, in r²SCAN+rVV10 without spin, then relaxed each glass's atoms and volume at 0 K. The melts were cooled under a load, which was chosen to bring six trial glasses near their measured densities. So fast a quench leaves more disorder than a real glass has, and the composition may really crystallise or unmix.", "remarks": ["Some of these results are doubtful; see the notes after them."], "cell": "Number 4 of 5. One cell's values scatter about the glass's.", "atoms_in_the_cell": {"Sb": 36, "Te": 62}, "structure": {"method": "A learned potential's quench, last relaxed in r²SCAN+rVV10 by our DFT code.", "cubic_cell_side_angstrom": 15.114, "positions_angstrom": {"Sb": [[5.0, 3.43, 10.36], [2.13, 7.4, 6.01], [10.11, 5.32, 0.26], [12.38, 12.46, 6.46], [3.95, 2.65, 1.09], [3.04, 0.1, 7.99], [0.48, 8.75, 3.98], [2.16, 8.37, 12.75], [12.04, 1.83, 13.91], [6.22, 6.17, 14.02], [1.2, 12.88, 10.08], [13.53, 1.26, 7.76], [7.62, 2.11, 3.69], [13.84, 6.93, 13.84], [13.96, 9.35, 10.35], [6.95, 4.81, 7.08], [3.4, 10.51, 1.83], [4.59, 7.91, 10.68], [13.05, 4.92, 5.4], [10.45, 7.34, 4.22], [10.62, 9.73, 0.99], [6.49, 11.37, 10.94], [7.29, 11.45, 14.97], [1.29, 0.65, 13.95], [3.6, 12.45, 13.44], [6.53, 6.85, 3.55], [8.99, 0.99, 8.14], [4.68, 14.08, 4.0], [7.01, 11.53, 6.46], [5.97, 8.92, 7.4], [10.14, 14.0, 11.74], [10.29, 7.62, 11.94], [10.25, 10.21, 9.02], [8.61, 2.89, 12.16], [0.45, 13.82, 3.99], [1.65, 3.38, 6.49]], "Te": [[8.83, 13.46, 3.35], [0.72, 9.68, 7.96], [1.06, 1.99, 9.21], [0.71, 11.32, 12.33], [12.34, 12.08, 9.55], [7.93, 12.67, 8.87], [14.35, 2.35, 5.17], [5.91, 0.68, 1.78], [3.19, 5.6, 13.09], [2.45, 12.97, 0.88], [8.45, 7.27, 6.56], [13.32, 14.71, 15.03], [1.11, 4.74, 14.72], [12.1, 7.07, 1.55], [5.94, 11.57, 2.68], [7.33, 5.02, 10.56], [9.02, 5.16, 3.08], [10.0, 0.84, 2.59], [14.55, 0.01, 10.84], [3.96, 10.31, 9.24], [12.32, 9.28, 13.11], [6.92, 15.09, 5.46], [4.79, 6.84, 1.28], [2.17, 5.13, 4.06], [9.15, 11.38, 12.45], [4.02, 6.02, 8.71], [9.76, 12.59, 0.85], [5.39, 4.46, 4.69], [3.91, 1.71, 13.56], [6.82, 1.11, 10.93], [4.88, 2.32, 7.7], [8.77, 9.35, 3.13], [15.06, 2.98, 12.96], [11.06, 0.03, 6.3], [14.67, 5.76, 3.14], [10.13, 10.36, 6.22], [1.98, 11.37, 4.33], [6.18, 13.73, 13.81], [0.05, 6.83, 11.23], [12.5, 3.83, 8.76], [14.81, 5.64, 7.41], [1.4, 1.42, 1.55], [3.65, 14.18, 10.69], [8.56, 7.86, 14.43], [2.58, 0.97, 4.87], [9.44, 0.43, 14.02], [11.92, 3.14, 1.24], [11.43, 5.14, 12.58], [4.39, 12.68, 6.74], [4.58, 9.85, 14.03], [7.35, 8.7, 10.27], [10.86, 1.91, 10.1], [12.98, 10.45, 2.49], [7.22, 3.63, 14.79], [0.69, 8.64, 0.04], [4.41, 8.76, 4.87], [11.86, 7.79, 9.14], [12.84, 13.28, 12.65], [9.25, 3.22, 6.37], [13.79, 9.44, 6.06], [15.1, 13.72, 6.79], [12.63, 12.98, 3.52]]}}, "density": {"method": "The volume that VASP's r²SCAN+rVV10 gave after the learned potential's quench.", "known_error": "It was about 4% under the measured density in 32 chalcogenide glasses and films.", "g_per_cm3": 5.91}, "thermal_conductivity": {"method": "Calculated by the harmonic theory of Allen and Feldman, in r²SCAN+rVV10 without spin, by our plane-wave PAW DFT code. That relaxed the cell's atoms again at its volume, to 0.003 eV/Å, and found its force constants by perturbation theory, at 300 eV and Γ. They were interpolated to 4×4×4 wavevectors, with the long-ranged forces of the Born charges. A mode's diffusivity sums its couplings to the others by the heat flux, and we gave that sum's delta function a Gaussian's standard deviation of 0.27 meV, which is four spacings of the lower half of the modes. The modes have Bose–Einstein statistics, and the structure is frozen at every temperature. Anharmonicity, the long free paths of sound waves, any electrons' heat and a film's interfaces are left out.", "known_error": "It usually reads low, and it failed its check on changes. For about 35 chalcogenide glasses and films at room temperature, it gave a median of about 0.75 of the measured value, and 0.6 to 1.15 for eight in ten. Most bulk selenides read about 0.7, as did Ge₂Sb₂Te₅, the best-measured film, while one laboratory's films and two Te-rich glasses mostly read high. It followed the changes among bulk Ge–Ga–Se glasses, but among like tellurides it did worse than assuming none. Other temperatures are unchecked, and many such glasses soften or crystallise below 600 K.", "cautions": ["Some of these results are doubtful; see the notes after them."], "at_300_k_w_per_m_k": 0.176, "along_x_y_and_z_at_300_k_w_per_m_k": [0.179, 0.164, 0.183], "by_temperature_w_per_m_k": {"100 K": 0.164, "150 K": 0.171, "200 K": 0.174, "250 K": 0.175, "300 K": 0.176, "400 K": 0.176, "500 K": 0.177, "600 K": 0.177}, "notes_on_the_results": {"cautions": ["In this cell, some interpolated modes away from Γ are imaginary, and are left out."]}}, "dielectric_response": {"method": "Perturbation theory in r²SCAN+rVV10 by our DFT code, on one shifted k-point, with the ions' part from the harmonic modes at Γ. One soft mode can dominate that part in a cell.", "known_error": "These weren't checked against measurements, and defect levels in a quenched cell's gap can inflate them. In 99 chalcogenide cells the electronic constant was a median 6% above that of a method in VASP, and the static one 9%. In this cell, the program warned that the k-points may be too few for this response.", "electronic_dielectric_constant": 20.5, "static_dielectric_constant": 64.7, "mean_born_charges_e": {"Sb": 3.6, "Te": -2.09}}, "notes_on_the_results": {"remarks": ["5 of the 6 melts showed Bragg peaks at first, and ended amorphous only when cooled again, faster.", "1 of the 6 melts ended with crystallites or stacked layers, and is left out."]}, "run_times": ["r²SCAN+rVV10 relaxation, perturbation theory with a field and Allen–Feldman sums in our DFT code (98 atoms): 3,026 s on 16 vCPUs (AMD EPYC)."]}